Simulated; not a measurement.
{"formula": "TlCaMoCl6", "space_group": "P-31c", "property": "magnetic ordering temperature, exchange couplings and magnons", "method": {"name": "r²SCAN+U+rVV10 (U = 2.7 eV on Mo) fit to collinear orders' energies, with a classical Monte Carlo", "program": "The DFT code and UppASD 6.0.2", "known_error": "On oxides and fluorides with a U it was mostly too low, and came within a quarter of the measured ordering temperature for 7 of 9 in our first test but only 1 of 11 in a second, where it gave 0.1 to 2 times the measured one, and it was far too high for a ferromagnetic iodide."}, "notes": ["These values belong to the calculated collinear order, which may well not be the real one, and another order would have others.", "The couplings are from the energies of collinear orders, with the relaxed crystal held. 9 runs were made, in cells of up to 36 atoms. The k-meshes have 8 to 32 points.", "The Curie–Weiss temperature is much rougher than an ordering temperature, and can have the wrong sign where couplings compete.", "With the same couplings, quantum spins S would have mean-field and Curie–Weiss temperatures (S + 1)/S times as large as these classical ones.", "With a U the couplings and magnons may still be too strong. Classical spins order too low, which can hide that in the temperature.", "The values leave out spin–orbit coupling.", "The remaining notes are on the crystal's structure and ground state.", "r²SCAN+U+rVV10 can choose the wrong magnetic order, or give one to a crystal that really has none."], "caution": "Some of these results are doubtful; see the notes after them.", "values": {"neel_temperature_K": null}, "structure": {"cell": {"a": 6.798, "c": 13.36}, "sites": [["Tl", "2b", 0, 0, 0], ["Ca", "2c", "1/3", "2/3", 0.25], ["Mo", "2d", "2/3", "1/3", 0.25], ["Cl", "12i", 0.0276, 0.3818, 0.6415]], "relaxed_in": "r²SCAN+U+rVV10 (U = 2.7 eV on Mo)", "starting_structure": "a calculated one from the Alexandria database"}, "ground_state": {"method": "r²SCAN+U+rVV10", "program": "dft", "energy_above_hull_meV_per_atom": 28, "magnetic_order": "antiferromagnetic"}, "notes_on_the_results": {"notes": ["The fit is too poor for any of the figures below to be given as a value. Such a misfit comes from couplings of more than two spins, from orbitals that are filled differently in different orders, or from longer couplings than could be fitted.", "They are fitted to E = −Σ J e·e over pairs of unit vectors, so a positive J favours parallel spins. There are 2 couplings, out to 7.7 Å, which take in those of longer bonds. The fit misses the energies by 0.12 meV per spin, where those energies span 0.60 meV per spin. The spins are Mo 3.0 μB, by the orders' net moments.", "The chief couplings in meV, each with the first atom's number of such neighbours and how their spins lie: Mo–Mo −0.07 (6 at 6.80 Å, parallel), −0.08 (6 at 7.75 Å, opposed).", "All of one atom's couplings add up to: Mo +0.07 meV. In such a sum each counts as positive where it favours this order. In the model, parallel spins lie 0.47 meV per spin above this order, with the structure held.", "Cooled in UppASD, the model ends in a spiral or canted state, 0.11 meV per spin below this order. That gain is 75.5% of the cooled state's energy. In that state the Mo–Mo pairs at 6.80 Å that are parallel in this order have a mean cosine of −0.27, and the Mo–Mo pairs at 7.75 Å that are opposed in this order have a mean cosine of −0.39. The gain is under twice what the fit misses its own energies by, so it doesn't show which state is really lower.", "In a classical Monte Carlo (UppASD) the cooled state orders at 0.38 K, against 1.1 K in mean field. That state isn't the collinear order that was calculated. In two directions or three the order has next to no stiffness against a slow twist, since its couplings are weak there, or cancel. The Monte Carlo's figure then rests on what little holds the order together, and on the shape of the sample that was simulated, so it isn't given as a value. Whether and where the real crystal orders would also depend on quantum fluctuations and on the anisotropy, which is left out. The Curie–Weiss temperature is −3.4 K for these classical spins.", "The remaining notes are on the crystal's structure and ground state.", "The gap in r²SCAN+U+rVV10 may be too narrow, but a U on Mo or W can also open a gap in a crystal that is really a metal."]}, "run_times": {"this_property": ["r²SCAN+U+rVV10 single point, 2 runs (18 atoms, 32 k-points, spin-polarised): 32 to 52 s each on 4 vCPUs (Intel Xeon).", "r²SCAN+U+rVV10 single point, 7 runs (36 atoms, spin-polarised): from 16 s (12 k-points) to 38 s (16 k-points) on 16 vCPUs, summing to 3.2 min.", "UppASD, classical Heisenberg Monte Carlo temperature scan with the model's ground state (2 spins and 12 couplings per cell, supercells of some thousands of spins): 18 s on 16 vCPUs (Intel Xeon).", "Together these used 62 vCPU-minutes."]}}